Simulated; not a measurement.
{"formula": "Pt2CuZn3", "space_group": "P-3m1", "property": "optical response and colour of a metal", "method": {"name": "r²SCAN", "program": "dft", "known_error": "In our tests on 21 metals, its reflectance near 633 nm missed the measured one by 4 percentage points in the median, but by 19 to 28 in copper, TiN and AuAl₂, and in an earlier test by 38 in VN."}, "notes": ["The spectrum is that of independent particles, without local fields or spin–orbit coupling. The free electrons' damping isn't calculated, but taken as 0.1 eV. The transitions between bands are smeared by 0.1 eV, and their lifetimes, which would smooth peaks and dips, are left out.", "A reflectance is a flat surface's at normal incidence, and the colour is that of its mirror reflection in daylight. They and ε are means over polarisations. The film is free-standing and has that mean ε, and the sunlight is AM1.5G. The sphere is far smaller than the wavelength, and a value for a range is a mean over photon energy.", "The lowest plasmon is taken as the first energy at which ε₁ rises through zero with an ε₂ under 2, or under 5 if that zero is sharp. The strongest peak of energy loss can lie far higher. Over 8 eV ε₁ often grazes zero, so the plasmon can be many eV wide, and another zero could have counted. Its energy hasn't been tested against measurement."], "values": {"unscreened_plasma_energy_of_free_electrons_eV": 6.55, "least_unscreened_plasma_energy_over_polarisations_eV": 5.96, "polarisation_of_plasmon_and_onset": "across c", "lowest_plasmon_eV": 13.44, "interband_onset_eV": null, "reflectance_percent": {"450 nm": 47, "550 nm": 65, "633 nm": 78, "650 nm": 79}, "permittivity_at_633_nm": {"ε1": -12, "ε2": 6.9}, "interband_ε2": {"0.5 eV": 153, "0.75 eV": 65, "1 eV": 29, "1.25 eV": 15, "1.5 eV": 7.5, "2 eV": 6.3, "3 eV": 6.6, "5 eV": 7.1}, "plasmonic_quality_−ε1/ε2_at_633_nm": 1.8, "colour_CIELAB": {"L*": 85, "a*": 4, "b*": 17, "C*": 18}, "sunlight_absorbed_by_an_opaque_piece_percent": 24, "daylight_through_a_10_nm_film_percent": 46, "width_of_hyperbolic_range_eV": 0.0, "absorption_of_a_small_sphere_in_water_um2_per_um3": {"400 to 700 nm": 31, "700 to 1350 nm": 1.8}, "mean_interband_ε2_from_800_to_2500_nm": 43}, "structure": {"cell": {"a": 4.262, "c": 10.454}, "sites": [["Pt", "1a", 0, 0, 0], ["Pt", "1b", 0, 0, 0.5], ["Pt", "2d", "1/3", "2/3", 0.172], ["Cu", "2d", "1/3", "2/3", 0.6679], ["Zn", "2c", 0, 0, 0.2532], ["Zn", "2d", "1/3", "2/3", 0.4189], ["Zn", "2d", "1/3", "2/3", 0.9146]], "relaxed_in": "r²SCAN", "starting_structure": "a calculated one from the Alexandria database"}, "ground_state": {"method": "r²SCAN", "program": "dft", "energy_above_hull_meV_per_atom": 30, "magnetic_order": "none"}, "notes_on_the_results": {"notes": ["The free electrons' plasma energy is 6.55 eV (6.8 across c and 6.0 along c). The plasmon is given for light polarised across c, where the crystal conducts best. That polarisation's ε₁ first rises through zero at 3.36 eV, but with an ε₂ of 7.6 that is too damped to count as a plasmon. The lowest zero that is sharp, or has little loss, is the plasmon at 13.44 eV.", "Up to 8 eV, the mean ε₂ of the transitions between bands has a local peak of 7.7 at 4.0 eV. For light polarised across c, the ε₂ of the transitions between bands is already over 1 at 0.3 eV, the lowest energy that is looked at, so no onset is given. A clear window, in which it stays under 1 just above the plasmon, is looked for only where the plasmon lies under 5 eV.", "At 633 nm, depending on the polarisation, it reflects 79% across c and 76% along c, a contrast of 3 points.", "The absorption of a small sphere of it in water has no strong, clear peak between 0.5 and 5 eV, but rises to 62 μm² per μm³ by 5 eV. The sphere's plasmon needs ε₁ near −3.5 and a small ε₂.", "From 3.57 eV to 4.52 eV, ε₁ is negative for one polarisation and positive for another, and that is the widest of several such stretches. But to count as hyperbolic it has to be larger in size than ε₂ in both, and no such range is 0.05 eV wide. Within that stretch it comes nearest at 3.72 eV, where ε is −0.31 + 7.9i across c and 0.57 + 7.1i along c."]}, "run_times": {"this_property": ["r²SCAN single point with independent-particle optics (12 atoms, 450 k-points, 165 bands, k·p interpolation between the k-points): 2.2 min on 4 vCPUs (AMD EPYC)."]}}